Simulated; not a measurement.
{"material": "amorphous Si₇₉Ti₁₃Al₈ oxide", "family": "silicate glasses and oxynitrides", "design": {"base": "Si", "second": "Al", "second_percent": 8, "third": "Ti", "third_percent": 13, "fourth": null, "fourth_percent": 0, "nitrogen": 0}, "nominal_atomic_percent": {"Al": 2.7, "O": 66.22, "Si": 26.69, "Ti": 4.39}, "method": "One cell of this glass, which learned potentials quenched from the melt and DFT then relaxed. One cell's values scatter about the glass's. Springs kept the hot anions from pairing. So fast a quench leaves more disorder than a real glass has, and the composition may really crystallise or unmix. VASP then calculated the cells in r²SCAN+rVV10 at one k-point, without spin. A learned potential proposes how the ions follow a strain or a field, and directions in which it slides are pinned. That can leave one cell's modulus a fifth too high. The moduli are Voigt's averages, an upper bound. Neighbours are counted within 1.32 times the cation's usual distance to its three nearest anions, and their means are over the cations. The mean bond length averages each kind of bond's median. The formation energy is from the elements' crystals and molecules, with no correction. The electrons' responses are plain r²SCAN's. The spectrum is of independent electrons on a finer mesh, with the empty bands raised by HSE06's shift. Tauc's line is fitted where α is 30,000 to 100,000 per cm, and no gap is given where it ends well below the cells' lowest transitions. The index is at 633 nm, from ε∞ in a finite field, with that spectrum's dispersion.", "check_against_measurements": {"summary": "Against measurements on dense films and bulk glasses of oxides and oxynitrides, this method's mean error, and its root-mean-square error in a change, were: density 1% low and 5% (45 cases); Young's modulus 18% low and 21% (29 cases); index 1% high and 3% (34 cases); dielectric constant κ 3% low and 37% (76 cases); Tauc gap 13% low and 23% (31 cases, and 1 with no value). Over amorphous materials of all sorts, they were 1% high and 2% for 50 bond lengths, and 1% high and 13% for 53 coordination numbers. No formation energy or thermal conductivity was compared.", "properties": {"density": {"bar": "met", "least_change_taken_as_resolved": "12%"}, "Young's modulus": {"bar": "missed, with an error in a change of 21% (23% among films), against a bar of 11% and 64% for predicting no change", "least_change_taken_as_resolved": "26%"}, "refractive index": {"bar": "missed, with an error in a change of 4.1% among films, against a bar of 3.5% and 19% for predicting no change", "least_change_taken_as_resolved": "7%"}, "dielectric constant κ": {"bar": "missed, with an error in a change of 37% (45% among films), against a bar of 15% and 90% for predicting no change", "least_change_taken_as_resolved": "57%"}, "Tauc gap": {"bar": "missed, with an error in a change of 23%, against a bar of 9% and 39% for predicting no change", "least_change_taken_as_resolved": "26%"}, "mean bond length": {"bar": "missed, with an error in a change of 2.7% among films, against a bar of 2% and 22% for predicting no change", "least_change_taken_as_resolved": "4%"}, "mean coordination number": {"bar": "missed, with an error in a change of 13% (15% among films), against a bar of 10% and 69% for predicting no change", "least_change_taken_as_resolved": "17%"}}}, "atoms_in_the_cell": {"Al": 2, "O": 65, "Si": 26, "Ti": 5}, "density_g_per_cm3": 2.308, "youngs_modulus_gpa": 68.977, "mean_coordination": 4.061, "mean_bond_length_angstrom": 1.661, "formation_energy_ev_per_atom": -3.002, "static_dielectric_constant": 4.418, "refractive_index": 1.545, "tauc_gap_ev": 4.953, "bulk_modulus_gpa": 40.317, "shear_modulus_gpa": 28.389, "electronic_dielectric_constant": 2.346, "hse06_gap_between_levels_at_gamma_ev": 4.469, "failures": [], "structure_from_the_learned_potential": {"cubic_cell_side_angstrom": 11.397, "positions_angstrom": {"Al": [[4.063, 0.232, 7.899], [9.889, 5.536, 9.334]], "O": [[0.744, 6.798, 1.602], [5.217, 1.36, 6.823], [2.349, 2.007, 2.625], [4.397, 0.55, 9.586], [0.449, 10.355, 7.868], [9.114, 3.961, 9.462], [2.987, 8.236, 1.29], [5.975, 4.51, 0.883], [5.204, 9.306, 2.309], [6.661, 3.018, 10.08], [8.62, 6.601, 8.944], [11.337, 4.351, 1.252], [1.003, 3.541, 9.66], [3.709, 8.876, 4.458], [6.653, 6.18, 7.155], [8.666, 4.062, 0.903], [6.265, 7.991, 4.279], [8.145, 8.299, 7.024], [10.115, 2.394, 2.455], [1.566, 10.065, 5.473], [3.05, 0.654, 0.631], [9.061, 10.175, 5.127], [2.088, 8.341, 7.454], [2.65, 10.855, 3.113], [2.39, 5.126, 8.593], [3.888, 4.002, 3.364], [4.282, 7.086, 7.159], [1.971, 5.38, 11.296], [5.337, 5.784, 9.814], [2.386, 0.747, 7.761], [11.1, 8.395, 6.346], [9.257, 11.049, 2.575], [5.02, 4.198, 7.204], [2.738, 2.45, 5.149], [4.212, 9.901, 7.528], [11.073, 5.342, 8.066], [10.275, 0.992, 4.576], [1.043, 3.394, 6.962], [1.383, 8.54, 3.35], [2.992, 6.424, 3.117], [9.14, 7.461, 4.359], [5.658, 10.506, 4.699], [8.744, 1.418, 9.411], [9.98, 11.165, 11.137], [10.759, 6.041, 10.773], [6.435, 2.904, 5.339], [0.637, 0.217, 1.686], [7.341, 2.832, 7.686], [7.637, 0.838, 4.288], [2.158, 4.986, 5.138], [5.368, 7.701, 0.189], [4.327, 10.02, 11.319], [0.309, 3.25, 4.449], [7.195, 3.516, 2.941], [3.861, 8.041, 9.452], [3.69, 3.579, 10.476], [2.038, 10.82, 9.996], [10.316, 2.117, 0.076], [6.444, 8.028, 9.079], [7.598, 6.072, 2.236], [4.74, 1.494, 3.708], [7.44, 5.275, 4.869], [9.101, 3.325, 4.759], [0.032, 1.025, 9.241], [4.723, 5.708, 5.116]], "Si": [[10.337, 2.53, 4.12], [2.019, 7.455, 2.321], [5.206, 9.143, 3.918], [1.552, 3.516, 5.466], [2.301, 9.622, 4.12], [5.147, 5.82, 6.698], [1.271, 0.084, 8.702], [3.445, 5.334, 4.197], [2.359, 4.392, 10.078], [7.48, 7.256, 8.087], [3.478, 11.229, 10.682], [7.569, 3.733, 4.485], [3.456, 2.486, 3.688], [4.46, 8.81, 0.949], [0.93, 4.403, 8.22], [10.098, 3.388, 1.104], [9.031, 0.018, 4.153], [0.975, 9.282, 6.79], [5.934, 2.891, 6.924], [5.257, 7.411, 9.99], [10.124, 1.072, 10.14], [2.209, 0.537, 1.982], [7.337, 4.566, 1.706], [3.65, 8.415, 7.873], [0.467, 5.699, 0.448], [8.008, 2.875, 9.18]], "Ti": [[5.396, 4.181, 10.61], [7.561, 6.786, 3.9], [10.326, 0.464, 1.374], [5.914, 0.84, 4.883], [9.408, 8.547, 5.796]]}}, "structure_relaxed_by_dft": {"cubic_cell_side_angstrom": 11.407, "positions_angstrom": {"Al": [[4.072, 0.239, 7.908], [9.912, 5.539, 9.33]], "O": [[0.75, 6.803, 1.594], [5.214, 1.367, 6.827], [2.364, 2.015, 2.618], [4.406, 0.561, 9.597], [0.452, 10.376, 7.865], [9.126, 3.973, 9.451], [2.989, 8.246, 1.283], [5.972, 4.522, 0.893], [5.2, 9.308, 2.318], [6.682, 3.034, 10.098], [8.648, 6.609, 8.931], [11.349, 4.348, 1.252], [1.012, 3.535, 9.668], [3.706, 8.887, 4.471], [6.648, 6.165, 7.183], [8.67, 4.064, 0.913], [6.262, 7.993, 4.3], [8.124, 8.292, 7.004], [10.125, 2.391, 2.458], [1.554, 10.075, 5.472], [3.034, 0.641, 0.629], [9.067, 10.179, 5.142], [2.091, 8.362, 7.459], [2.642, 10.864, 3.114], [2.409, 5.124, 8.61], [3.904, 4.01, 3.363], [4.29, 7.108, 7.15], [1.979, 5.368, 11.311], [5.328, 5.779, 9.828], [2.397, 0.76, 7.767], [11.107, 8.393, 6.356], [9.242, 11.072, 2.595], [5.0, 4.204, 7.2], [2.755, 2.449, 5.142], [4.224, 9.916, 7.543], [11.104, 5.344, 8.07], [10.284, 0.995, 4.596], [1.074, 3.392, 6.969], [1.386, 8.539, 3.351], [3.001, 6.434, 3.112], [9.163, 7.463, 4.359], [5.658, 10.517, 4.706], [8.76, 1.433, 9.4], [9.977, 11.19, 11.146], [10.778, 6.029, 10.773], [6.434, 2.918, 5.348], [0.617, 0.246, 1.706], [7.334, 2.847, 7.69], [7.645, 0.857, 4.339], [2.172, 4.982, 5.135], [5.371, 7.711, 0.186], [4.334, 10.032, 11.328], [0.316, 3.244, 4.453], [7.198, 3.515, 2.95], [3.866, 8.039, 9.454], [3.696, 3.554, 10.493], [2.055, 10.821, 9.983], [10.306, 2.124, 0.072], [6.456, 8.016, 9.093], [7.603, 6.076, 2.253], [4.766, 1.502, 3.697], [7.448, 5.289, 4.885], [9.108, 3.33, 4.761], [0.043, 1.029, 9.258], [4.732, 5.722, 5.114]], "Si": [[10.348, 2.53, 4.125], [2.024, 7.461, 2.316], [5.207, 9.149, 3.931], [1.564, 3.511, 5.465], [2.298, 9.629, 4.122], [5.142, 5.826, 6.701], [1.276, 0.092, 8.702], [3.455, 5.342, 4.192], [2.372, 4.38, 10.093], [7.489, 7.25, 8.087], [3.483, 11.24, 10.689], [7.573, 3.743, 4.496], [3.477, 2.49, 3.68], [4.465, 8.822, 0.95], [0.95, 4.399, 8.226], [10.104, 3.386, 1.108], [9.033, 0.026, 4.177], [0.968, 9.292, 6.792], [5.925, 2.901, 6.926], [5.259, 7.409, 10.0], [10.134, 1.081, 10.145], [2.197, 0.541, 1.986], [7.342, 4.569, 1.719], [3.655, 8.429, 7.875], [0.473, 5.695, 0.448], [8.018, 2.886, 9.177]], "Ti": [[5.399, 4.177, 10.633], [7.573, 6.797, 3.913], [10.308, 0.463, 1.381], [5.914, 0.842, 4.898], [9.414, 8.543, 5.793]]}}, "run_times": ["melt and quench on the learned potential PET-MAD-S 1.6 (with VASP's single points, to correct its pressure), 6 runs (98 to 103 atoms): 6,435 to 7,390 s each on 4 vCPUs (AMD EPYC).", "r²SCAN+rVV10 relaxation in VASP, 6 runs (98 to 103 atoms): 296 to 971 s each on 16 vCPUs (AMD EPYC, Intel Xeon).", "r²SCAN response to a field in VASP, 4 runs (98 to 103 atoms): 1,462 to 1,875 s each on 16 vCPUs (AMD EPYC, Intel Xeon).", "r²SCAN+rVV10 force constants in VASP, 4 runs (98 to 103 atoms): 387 to 2,026 s each on 16 vCPUs (AMD EPYC, Intel Xeon).", "r²SCAN+rVV10 elastic constants in VASP, 6 runs (98 to 103 atoms): 713 to 1,137 s each on 16 vCPUs (AMD EPYC, Intel Xeon).", "HSE06 levels in VASP, 4 runs (98 to 103 atoms): 127 to 187 s each on 16 vCPUs (AMD EPYC).", "r²SCAN optical spectrum in VASP, 4 runs (98 to 103 atoms): 452 to 799 s each on 16 vCPUs (AMD EPYC).", "r²SCAN response to a field in VASP (again, by damped steps, as the Born charges had missed their sum rule), 2 runs (98 atoms): 1,593 to 2,273 s each on 16 vCPUs (AMD EPYC, Intel Xeon)."]}